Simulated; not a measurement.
{"formula": "Na6Sn2Se7", "space_group": "C2/c", "property": "refractive index and optical absorption", "method": {"name": "r²SCAN+rVV10 by independent particles, moved to HSE06's gap, without excitons, local fields, phonons or spin–orbit coupling", "program": "dft", "known_error": "In our tests on 54 crystals with direct gaps over 1.2 eV, it missed the refractive index measured below the gap by 3% on average, while Abbe numbers were about a quarter too high, and absorption near the edge was often only half the measured."}, "notes": ["The onsets share the error of HSE06's gap. In our tests on 150 semiconductors to which it gave 1 to 4 eV, HSE06 missed the measured gap by 0.3 eV on average, and was up to about 1 eV too narrow in ionic ones.", "The remaining notes are on the crystal's structure and ground state.", "The gap in r²SCAN+rVV10 is typically 20 to 30% too narrow, by our tests."], "caution": "Some of these results are doubtful; see the notes after them.", "structure": {"cell": {"a": 9.584, "b": 11.175, "c": 15.904, "beta": 105.11}, "sites": [["Na", "4a", 0, 0, 0], ["Na", "4e", 0, 0.0724, 0.25], ["Na", "8f", 0.1095, 0.356, 0.5745], ["Na", "8f", 0.2216, 0.23, 0.8611], ["Sn", "8f", 0.1594, 0.4129, 0.3656], ["Se", "4e", 0, 0.5498, 0.25], ["Se", "8f", 0.0413, 0.2257, 0.3983], ["Se", "8f", 0.1145, 0.1343, 0.6791], ["Se", "8f", 0.2009, 0.4325, 0.9853]], "relaxed_in": "r²SCAN+rVV10", "starting_structure": "a measured one from the Crystallography Open Database"}, "values": {"refractive_index_at_long_wavelengths": 2.24, "electronic_permittivity": 5.0, "refractive_index_at_589_nm": 2.43, "refractive_index_at_589_nm_by_polarisation": {"at 47° from c": 2.34, "along b": 2.44, "at 32° from a": 2.5}, "birefringence_at_long_wavelengths": 0.104, "birefringence_at_589_nm": 0.169, "abbe_number": null, "onset_of_direct_absorption_at_1_per_μm_eV": 2.5, "onset_above_band_gap_eV": 0.09, "onset_of_direct_absorption_at_10_per_μm_eV": 2.99, "direct_absorption_at_589_nm_per_μm": 0, "efficiency_of_an_ideal_solar_cell_0.5_μm_thick_by_direct_absorption_percent": 12.1}, "ground_state": {"method": "r²SCAN+rVV10", "program": "dft", "energy_above_hull_meV_per_atom": 17, "magnetic_order": "none"}, "notes_on_the_results": {"notes": ["Every transition is moved up by 0.47 eV, which makes the least direct gap 2.41 eV, as in HSE06. That is also its band gap.", "The transition across r²SCAN+rVV10's least direct gap, at Γ, is allowed: its Kane energy 2|p|²/m is 1.79 eV, as a mean over polarisations.", "Some polarisation reaches 1 per μm at 2.43 eV, and at 2.68 eV all of them do, a spread of 0.25 eV. The first polarisation lies at 13° from a and the last along b, 90° apart.", "Up to 9 eV, the mean ε₂, smoothed by 0.1 eV, has peaks of 4.2 at 3.7 eV and 8.1 at 5.6 eV.", "The mean index rises by 0.2348 from 656 to 486 nm, for an Abbe number of 6.1, which doesn't count, since the crystal absorbs at or near those wavelengths.", "Sunlight (AM1.5G) offers 7.4 mA/cm² above the band gap of 2.41 eV, of which a film 500 nm thick on a mirror, with no reflection at its front, absorbs 6.2. With only the radiative loss of a perfect absorber with that gap, a film's efficiency would be 12.1%.", "Spin–orbit coupling, which is left out, narrows the least direct gap by 0.06 eV, and may move the onsets by as much."]}, "run_times": {"this_property": ["HSE06 single point with band energies (30 atoms, 12 k-points, bands at 4 k-points): 42 s on 32 vCPUs (Intel Xeon).", "r²SCAN+rVV10 single point with independent-particle optics (30 atoms, 24 k-points, 12-point k-mesh for the optics, 340 bands, k·p interpolation between the k-points): 97 s on 16 vCPUs (AMD EPYC).", "r²SCAN+rVV10 single point with independent-particle optics (30 atoms, 24 k-points, 1 k-point for the optics, 54 empty bands): 40 s on 16 vCPUs (AMD EPYC).", "Together these used 59 vCPU-minutes."]}}